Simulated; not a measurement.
{"formula": "Sc2N", "space_group": "R-3m", "property": "surface energy and work function", "of": {"face": "(1 0 -1 1)", "terminations": ["Sc, with N at 0.82 Å beneath it as cut", "Sc, with N at 1.03 Å beneath it as cut"]}, "method": {"name": "r²SCAN on a slab", "program": "dft", "known_error": "In our r²SCAN tests on four faces of Fe and Ni, work functions were 0.25 to 1.0 eV too low, and Fe's mean surface energy matched measurement; other magnets' are untested."}, "notes": ["The slab was started in the crystal's magnetic order, and no other was tried at the face.", "The surface stress is rough: in our test on one face of a metal, it went from 0.8 to 1.9 N/m with the mesh and the thickness.", "The cut isn't flat, but goes round some atoms.", "The cut breaks 43.2 Sc–Sc (3.06 to 3.48 Å) and 11.5 Sc–N (2.22 to 2.23 Å) bonds per nm², for the two new faces together.", "The slab's two sides differ, so its energy and stress are their means, and any pair of numbers is in the order of the terminations.", "The slab is bare and stoichiometric. A learned potential (PET-OMat) chose its cut and starting positions, from which r²SCAN relaxed it, with its middle held. A reconstruction may have been missed, and no other thickness was tried."], "caution": "The crystal's structure or ground state is in some doubt; see the notes after the results.", "values": {"mean_surface_energy_J_per_m2": 1.61, "work_function_eV": [3.14, 3.29], "mean_tensile_surface_stress_averaged_over_directions_N_per_m": 1.6, "outer_atoms_move_out_from_slab_middle_A": [{"Sc": -0.13}, {"Sc": -0.2}]}, "structure": {"cell": {"a": 3.22, "c": 32.254}, "sites": [["Sc", "6c", 0, 0, 0.1287], ["Sc", "6c", 0, 0, 0.2956], ["N", "3a", 0, 0, 0], ["N", "3b", 0, 0, 0.5]], "relaxed_in": "r²SCAN", "starting_structure": "a calculated one from the Alexandria database", "slab": {"atoms": 24, "thickness_A": 11.1, "surface_cell": {"a": 3.22, "b": 10.91, "gamma": 98.5}}}, "ground_state": {"method": "r²SCAN", "program": "dft", "energy_above_hull_meV_per_atom": 53, "magnetic_order": "ferrimagnetic", "kind_of_order_is_decided_in_this_method": false}, "notes_on_the_results": {"notes": ["The remaining notes are on the crystal's structure and ground state.", "DFT often gives a metal weak moments that the real one lacks, so this one's may not be real."]}, "run_times": {"this_property": ["The learned potential PET-OMat, first guess at the structure, which DFT may not use (6 atoms): 8 s on 4 vCPUs (AMD EPYC).", "The learned potential PET-OMat, screening and relaxations of candidate slabs, 3 runs (at most 96 atoms): from 31 s (1 face) to 94 s (13 faces) on 16 vCPUs, summing to 2.8 min.", "r²SCAN relaxation in a fixed cell, 3 runs (spin-polarised, cell with vacuum): from 14 s (6 atoms, 144 k-points, 4 steps) to 2.7 min (24 atoms, 48 k-points, 5 steps) on 16 vCPUs (AMD EPYC), summing to 4.5 min.", "r²SCAN single point (6 atoms, 289 k-points, spin-polarised, cell with vacuum): 55 s on 4 vCPUs (AMD EPYC).", "r²SCAN single point, 5 runs (spin-polarised): from 30 s (6 atoms, 2,023 k-points) to 4.0 min (24 atoms, 85 k-points, cell with vacuum) on 16 vCPUs (AMD EPYC), summing to 7.5 min.", "Together these used 4.0 vCPU-hours.", "These runs were for 3 cuts of its faces together."]}}